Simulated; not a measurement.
{"formula": "U4As3N4", "space_group": "Amm2", "property": "Bader charges", "method": {"name": "r²SCAN, with Bader's analysis of the density", "program": "our DFT code", "known_error": "In our tests on over 100 crystals, our DFT code's and VASP's mean charges of an element differed by 0.01 e in the median, and by about 0.3 e at most, in perchlorates, where our DFT code's match a calculation with all the electrons."}, "notes": ["Sites are numbered by element in the order of the structure's list, and are given only where an element's atoms differ by 0.05 e or more.", "A Bader charge is not an oxidation state: in a salt it's usually smaller, and in an alloy it also counts how the atoms share the space.", "Our own script averages the atoms' charges, and gives any maximum of the density on a bond between two like atoms of a non-metal or metalloid to those atoms.", "Electrons between the atoms, as in an electride, count as an atom's unless the density has a maximum there.", "The values leave out spin–orbit coupling.", "The remaining notes are on the crystal's structure and ground state.", "A partly filled 5f shell has several states in r²SCAN, and a calculation can end in one that is up to 0.1 eV per atom above the lowest, with another gap and another ranking of the magnetic orders. In our tests, r²SCAN's volumes for metals with moments on uranium ran from 4% too small to 7% too large. In our tests against measurement, r²SCAN bound U₂N₃ too strongly, by 0.12 to 0.15 eV per atom, though it had UN's formation energy right.", "DFT can miss strong correlation in the 5f bands of uranium, so the real states at the Fermi level may be quite different.", "r²SCAN can give a metal moments that are too large, or that the real one lacks, and can choose the wrong order."], "caution": "The crystal's structure or ground state is in some doubt; see the notes after the results.", "values": {"mean_charges_e": {"U": 2.16, "As": -0.89, "N": -1.5}, "charges_of_unlike_sites_e": {"As1": -0.94, "As2": -0.86}, "mean_basin_volumes_Å3": {"U": 17.8, "As": 24.4, "N": 12.0}}, "structure": {"cell": {"a": 7.905, "b": 3.88, "c": 12.553}, "sites": [["U", "2a", 0, 0, 0], ["U", "2b", 0.5, 0, 0.0112], ["U", "4c", 0.24, 0, 0.6875], ["As", "2a", 0, 0, 0.3177], ["As", "4c", 0.328, 0, 0.3616], ["N", "2a", 0, 0, 0.5905], ["N", "2b", 0.5, 0, 0.6109], ["N", "4c", 0.2483, 0, 0.0952]], "relaxed_in": "r²SCAN", "starting_structure": "a guess, made by putting other elements into another crystal's structure, and relaxing or resizing it with learned potentials"}, "ground_state": {"method": "r²SCAN", "program": "our DFT code", "energy_above_hull_meV_per_atom": 0, "magnetic_order": "ferromagnetic"}, "notes_on_the_results": {"notes": ["The remaining notes are on the crystal's structure and ground state.", "The ground state's moments on uranium are the spins alone, without the orbital moments that spin–orbit coupling brings. The real moments on uranium, and their order, may be quite different, and in many such metals they vanish.", "Spin–orbit coupling takes the ground state's density of states at the Fermi level from 0.51 to 0.70 per eV per atom. So large a change may come from a sharp peak, and is then unreliable."]}, "run_times": {"this_property": ["Our DFT code, r²SCAN single point with Bader charges (11 atoms, 640 k-points, spin-polarised): 81 s on 16 vCPUs (AMD EPYC)."]}}